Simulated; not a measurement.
{"formula": "Sr2Pd3In6", "space_group": "P-62m", "property": "relaxed structure and formation energy", "method": {"name": "r²SCAN", "program": "dft", "known_error": "On alloys and other crystals with few anions or none in our tests, it missed measured formation enthalpies by 0.05 eV per atom and volumes by 1.5% on average. Its competing phases and elements may have used any of our builds. Put on one zero, their energies agreed within 0.13 meV per atom in nine of ten, but about one magnetic run in fifty ended in another state."}, "notes": ["A learned potential took the relaxation's first steps, and DFT finished it. No distortion of lower symmetry was looked for, except any that an order of spins or orbitals brings, so the crystal may be unstable against one.", "The hull is built from a list of measured and predicted phases of these elements, in the same method. Most of those were relaxed by a learned potential and then loosely by DFT, which in a few left the potential's cell as it was.", "In our tests the cohesive energies of 22 transition metals missed by 0.4 eV per atom on average, and a compound carries its elements' errors in proportion.", "The states at the Fermi level are averaged over about 0.1 eV.", "A label such as In1 counts that element's sites, in the structure's order.", "The formation energy is relative to fcc Sr (ferromagnetic in r²SCAN, unlike the real metal; the moments lower that metal by about 8 meV per Sr atom), fcc Pd (ferromagnetic in r²SCAN, unlike the real metal; the moments lower that metal by about 10 meV per Pd atom) and tetragonal In.", "Our list of phases has no other structure of this formula, so none was compared."], "structure": {"cell": {"a": 8.272, "c": 4.626}, "sites": [["Sr", "2c", "1/3", "2/3", 0], ["Pd", "3g", 0.3705, 0, 0.5], ["In", "3f", 0.2064, 0, 0], ["In", "3g", 0.6965, 0, 0.5]], "relaxed_in": "r²SCAN", "before_relaxation": {"source": "a calculated one from the Alexandria database", "space_group": "P-62m", "cell": {"a": 8.304, "c": 4.708}, "sites": [["Sr", "2c", "1/3", "2/3", 0], ["Pd", "3g", 0.3713, 0, 0.5], ["In", "3f", 0.2072, 0, 0], ["In", "3g", 0.6982, 0, 0.5]]}}, "values": {"formation_energy_eV_per_atom": -0.586, "energy_above_hull_meV_per_atom": 61, "cohesive_energy_eV_per_atom": 3.34, "band_gap_eV": 0.0, "states_at_fermi_level_per_eV_per_atom": 0.41, "unenhanced_sommerfeld_coefficient_mJ_per_K2_per_mol_of_atoms": 0.96, "density_g_per_cm3": 7.17, "volume_Å3_per_atom": 24.92, "magnetic_order": "none", "dimensions_of_bonding": 3, "is_polar": false, "nearest_neighbours_Å": {"Pd–In": 2.68, "Sr–In": 3.41}, "neighbours": {"Sr": "9 In (3 at 3.41 and 6 at 3.70 Å) and 6 Pd at 3.49 Å", "Pd": "5 In (2 at 2.68, 1 at 2.70 and 2 at 2.83 Å) and 4 Sr at 3.49 Å", "In1": "2 Pd at 2.68 Å (119° apart), 6 In (2 at 2.96 and 4 at 3.21 Å) and 2 Sr at 3.41 Å", "In2": "3 Pd (1 at 2.70 and 2 at 2.83 Å), 4 In at 3.21 Å and 4 Sr at 3.70 Å"}, "lowest_mixture_of_other_formulas": [{"formula": "SrPdIn2", "space_group": "Cmcm", "share_of_atoms": 0.606, "formation_energy_eV_per_atom": -0.697, "structure_is_from": "the Materials Project"}, {"formula": "Pd2In3", "space_group": "P-3m1", "share_of_atoms": 0.303, "formation_energy_eV_per_atom": -0.556, "structure_is_from": "the Materials Project"}, {"formula": "SrIn2", "space_group": "P6_3/mmc", "share_of_atoms": 0.091, "formation_energy_eV_per_atom": -0.621, "structure_is_from": "the Materials Project"}], "energy_above_that_mixture_meV_per_atom": 61}, "notes_on_the_results": {"notes": ["No moments survive from a start with parallel spins."]}, "run_times": {"relaxation_and_ground_state": ["The learned potential PET-MAD, first guess at the structure, which DFT may not use (11 atoms): 12 s on 4 vCPUs (AMD EPYC).", "r²SCAN single point, 4 runs (11 atoms): from 18 s (200 k-points, light settings) to 33 s (396 k-points) on 4 vCPUs (AMD EPYC), summing to 1.7 min.", "r²SCAN relaxation, 2 runs (11 atoms): 13 s (200 k-points, 5 steps) and 13 s (396 k-points, 3 steps) on 16 vCPUs (AMD EPYC).", "r²SCAN single point with band energies (11 atoms, 225 k-points, bands at 88 k-points): 43 s on 16 vCPUs (Intel Xeon).", "Together these used 26 vCPU-minutes."]}}